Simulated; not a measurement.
{"formula": "Ca5Mg4Zn", "space_group": "P4/mmm", "property": "relaxed structure and formation energy", "method": {"name": "r²SCAN", "program": "dft", "known_error": "On alloys and other crystals with few anions or none in our tests, it missed measured formation enthalpies by 0.05 eV per atom and volumes by 1.5% on average. Its competing phases and elements may have used any of our builds. Put on one zero, their energies agreed within 0.13 meV per atom in nine of ten, but about one magnetic run in fifty ended in another state."}, "notes": ["A learned potential took the relaxation's first steps, and DFT finished it. No distortion of lower symmetry was looked for, except any that an order of spins or orbitals brings, so the crystal may be unstable against one.", "The hull is built from a list of measured and predicted phases of these elements, in the same method. Most of those were relaxed by a learned potential and then loosely by DFT, which in a few left the potential's cell as it was.", "The states at the Fermi level are averaged over about 0.1 eV.", "A label such as Ca1 counts that element's sites, in the structure's order.", "The formation energy is relative to fcc Ca, hcp Mg and hcp Zn.", "Our list of phases has no other structure of this formula, so none was compared."], "structure": {"cell": {"a": 3.854, "c": 20.084}, "sites": [["Ca", "1a", 0, 0, 0], ["Ca", "2g", 0, 0, 0.2065], ["Ca", "2g", 0, 0, 0.4139], ["Mg", "2h", 0.5, 0.5, 0.1032], ["Mg", "2h", 0.5, 0.5, 0.3095], ["Zn", "1d", 0.5, 0.5, 0.5]], "relaxed_in": "r²SCAN", "before_relaxation": {"source": "a calculated one from the Alexandria database", "space_group": "P4/mmm", "cell": {"a": 3.861, "c": 19.984}, "sites": [["Ca", "1a", 0, 0, 0], ["Ca", "2g", 0, 0, 0.206], ["Ca", "2g", 0, 0, 0.4125], ["Mg", "2h", 0.5, 0.5, 0.1029], ["Mg", "2h", 0.5, 0.5, 0.3082], ["Zn", "1d", 0.5, 0.5, 0.5]]}}, "values": {"formation_energy_eV_per_atom": -0.105, "energy_above_hull_meV_per_atom": 26, "cohesive_energy_eV_per_atom": 1.98, "band_gap_eV": 0.0, "states_at_fermi_level_per_eV_per_atom": 0.74, "unenhanced_sommerfeld_coefficient_mJ_per_K2_per_mol_of_atoms": 1.75, "density_g_per_cm3": 2.02, "volume_Å3_per_atom": 29.83, "magnetic_order": "none", "dimensions_of_bonding": 3, "is_polar": false, "nearest_neighbours_Å": {"Ca–Zn": 3.23, "Ca–Mg": 3.42}, "neighbours": {"Ca1": "8 Mg at 3.42 Å and 4 Ca at 3.85 Å", "Ca2": "8 Mg at 3.42 Å and 4 Ca at 3.85 Å", "Ca3": "4 Zn at 3.23 Å, 4 Mg at 3.44 Å and 5 Ca (1 at 3.46 and 4 at 3.85 Å)", "Mg1": "8 Ca at 3.42 Å", "Mg2": "8 Ca (4 at 3.42 and 4 at 3.44 Å)", "Zn": "8 Ca at 3.23 Å [cube]"}, "shortest_distances_of_other_pairs_Å": {"Mg–Zn": 3.83, "Mg–Mg": 3.85, "Zn–Zn": 3.85}, "lowest_mixture_of_other_formulas": [{"formula": "CaMg2", "space_group": "P6_3/mmc", "share_of_atoms": 0.5, "formation_energy_eV_per_atom": -0.131, "structure_is_from": "the Materials Project"}, {"formula": "Ca4MgZn", "space_group": "F-43m", "share_of_atoms": 0.4, "formation_energy_eV_per_atom": -0.121, "structure_is_by_analogy": true}, {"formula": "Ca2Zn", "space_group": "I4/mmm", "share_of_atoms": 0.1, "formation_energy_eV_per_atom": -0.171, "structure_is_by_analogy": true}], "energy_above_that_mixture_meV_per_atom": 26}, "notes_on_the_results": {"notes": ["The relaxed crystal is itself among the listed phases, one from Alexandria.", "No lower state came from starting with parallel or opposed spins."]}, "run_times": {"relaxation_and_ground_state": ["The learned potential PET-MAD, first guess at the structure, which DFT may not use (10 atoms): 17 s on 4 vCPUs (AMD EPYC).", "r²SCAN single point, 9 runs (10 atoms): from 7 s (162 k-points, light settings) to 20 s (36 k-points, spin-polarised) on 4 vCPUs (AMD EPYC), summing to 2.1 min.", "r²SCAN single point, 2 runs (20 atoms, spin-polarised, light settings): 8 s (64 k-points) and 10 s (81 k-points) on 16 vCPUs (AMD EPYC).", "r²SCAN relaxation (10 atoms, 128 k-points, 4 steps): 9 s on 16 vCPUs (AMD EPYC).", "r²SCAN single point with band energies (10 atoms, 144 k-points, bands at 96 k-points): 10 s on 16 vCPUs (AMD EPYC).", "Together these used 19 vCPU-minutes."]}}